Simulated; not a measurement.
{"formula": "BeS", "space_group": "F-43m", "property": "a U for most anions' p and metals' d shells, and the gap", "method": {"name": "ACBN0, starting from the crystal as relaxed in r²SCAN", "program": "Octopus 16.4; Quantum ESPRESSO 7.5", "run_in": "PBEsol+U by ACBN0", "as_run": ["Octopus calculated a U, less its J, for each shell below, from its own orbitals and occupations by ACBN0, self-consistently in PBEsol, without spin or spin–orbit coupling and with no atom moved."], "by_quantity": ["band gap: PBEsol with ACBN0's U's"], "in_general": "ACBN0 gives most anions' p shells and most metals' filled or filling d shells a U, from their Hartree–Fock energy, self-consistently in PBEsol without spin–orbit coupling. Its orbitals aren't orthogonalised, which can change gaps by 1 eV. A magnet starts from its ground state's order, and its orbitals' states aren't searched. On 67 crystals, four magnetic, our tests missed measured gaps by 0.5 eV on average, and by up to 2.4. Octopus calculates the U's and the bands, and Quantum ESPRESSO checks the gap with the same U's. Our own scripts read the gaps from them."}, "notes": ["Octopus calculated a U, less its J, for each shell below, from its own orbitals and occupations by ACBN0, self-consistently in PBEsol, without spin or spin–orbit coupling and with no atom moved.", "Hubbard U: S 3p 5.52 eV. No other shell gets one. A state counts towards a U by its share on that shell, so the U is smaller, often by half, where the shell's band mixes with another.", "The band edges were sought on the k-mesh, and at the ground state's own edges and nearest valleys."], "values": {"band_gap_by_ACBN0_in_eV": 4.44, "mean_U_of_the_most_electronegative_anion's_p_shell_by_ACBN0_in_eV": 5.5}, "structure": {"cell": {"a": 4.869}, "sites": [["Be", "4a", 0, 0, 0], ["S", "4c", 0.25, 0.25, 0.25]], "relaxed_in": "r²SCAN", "starting_structure": "a measured one from the Crystallography Open Database"}, "notes_on_the_results": {"notes": ["Band gap: those U's give 4.44 eV (Quantum ESPRESSO, which checks it, gives 4.46 eV). It is indirect, and the least direct one is 6.95 eV. In plain PBEsol, on the same structure, the gap is 2.96 eV."]}, "run_times": {"this_calculation": ["Octopus, PBEsol ACBN0 self-consistent DFT+U ground state with a second run without U (2 atoms, 4×4×4 k-mesh, 20×20×20 real-space grid): 23 s on 16 vCPUs (Intel Xeon)."]}}